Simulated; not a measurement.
{"formula": "BaMnGa2Ge", "space_group": "P4/mmm", "property": "electric field gradients and quadrupole couplings", "method": {"name": "r²SCAN", "program": "dft", "known_error": "In our tests on 74 crystals, none a known magnet or with a U, 83 quadrupole couplings lay typically 10% from the measured ones, but small ones can be far off, and in four salts with nearly degenerate d orbitals Fe's Mössbauer splittings were mostly 1.6 to 3 times too large."}, "notes": ["The gradients are for atoms at rest. Vzz is the tensor's principal value of largest size. A coupling is the size of eQVzz/h, for the isotope's tabulated quadrupole moment Q (Stone, IAEA, INDC(NDS)-0833, 2021).", "The gradients are those of the magnetic state, whose order, uneven filling of the orbitals or slight distortion can give a site a gradient or an asymmetry that the structure's symmetry forbids. Where it makes a site's atoms differ, the largest is given. An NQR line leaves out the hyperfine field of that order, which would split it.", "The remaining notes are on the crystal's structure and ground state.", "r²SCAN can give a metal moments that are too large, or that the real one lacks, and can choose the wrong order."], "caution": "Some of these results are doubtful; see the notes after them.", "values": {"sites": {"Ba": {"Vzz_1e21_V_per_m2": 0.46, "asymmetry": 0.0, "isotope": "137Ba", "quadrupole_coupling_size_MHz": 2.65, "highest_NQR_line_MHz": 1.32}, "Mn": {"Vzz_1e21_V_per_m2": 1.02, "asymmetry": 0.0, "isotope": "55Mn", "quadrupole_coupling_size_MHz": 8.11, "highest_NQR_line_MHz": 2.43}, "Ga": {"Vzz_1e21_V_per_m2": -15.9, "asymmetry": 0.32, "Vzz_axis": "at right angles to c (towards a neighbouring Mn)", "isotope": "69Ga", "quadrupole_coupling_size_MHz": 65.9, "highest_NQR_line_MHz": 33.5}, "Ge": {"Vzz_1e21_V_per_m2": -16.3, "asymmetry": 0.0, "isotope": "73Ge", "quadrupole_coupling_size_MHz": 77.2, "highest_NQR_line_MHz": 12.9}}}, "structure": {"cell": {"a": 4.819, "c": 4.758}, "sites": [["Ba", "1a", 0, 0, 0], ["Mn", "1d", 0.5, 0.5, 0.5], ["Ga", "2e", 0, 0.5, 0.5], ["Ge", "1c", 0.5, 0.5, 0]], "relaxed_in": "r²SCAN", "starting_structure": "a calculated one from the Alexandria database"}, "ground_state": {"method": "r²SCAN", "program": "dft", "energy_above_hull_meV_per_atom": 161, "magnetic_order": "antiferromagnetic"}, "notes_on_the_results": {"notes": ["By Löwdin's projections, Ga's p orbital along the axis of Vzz holds 0.84 electrons, and the two across it 0.57 each on average. These counts move charge from anions to cations, so they compare only between sites with like neighbours, and to about 0.03 electron. In our tests such counts followed large changes of a gradient, but not always those of about 10%.", "At Ba, Mn and Ge, a coarser mesh of k-points may change the gradient by up to a quarter, or by 0.04 × 10²¹ V/m² where it is small."]}, "run_times": {"this_property": ["r²SCAN single point with electric field gradients, 2 runs (10 atoms, spin-polarised): 26 s (10×10×10 k-mesh) and 60 s (12×12×12 k-mesh) on 16 vCPUs (AMD EPYC).", "r²SCAN single point (10 atoms, 432 k-points, spin-polarised): 22 s on 16 vCPUs (AMD EPYC).", "Together these used 29 vCPU-minutes."]}}